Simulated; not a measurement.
{"material": "amorphous As₃₁Ge₂₇S₂₇Se₁₅", "family": "infrared chalcogenide glasses", "design": {"base": "Ge", "second": "S", "second_percent": 27, "third": "As", "third_percent": 31, "fourth": "Se", "fourth_percent": 15}, "nominal_atomic_percent": {"As": 31.0, "Ge": 27.0, "S": 27.0, "Se": 15.0}, "method": "One cell of this glass, which learned potentials quenched from the melt and DFT then relaxed. One cell's values scatter about the glass's. The melts were cooled under a load, which was chosen to bring six trial glasses near their measured densities. So fast a quench leaves more disorder than a real glass has, and the composition may really crystallise or unmix. VASP then calculated the cells in r²SCAN+rVV10 at one k-point, without spin. A cell counts as relaxed if no force is over 0.15 eV/Å. A learned potential proposes how the ions follow a strain or a field, and directions in which it slides are pinned. That can leave one cell's modulus a fifth too high. The moduli are Voigt's averages, an upper bound. Neighbours are counted within 0.4 Å of the sum of their covalent radii but not across four-membered rings, and their means are over the atoms. The mean bond length averages each kind of bond's median. The formation energy is from the elements' crystals and molecules, whose runs had their own cutoff and k-meshes, with no correction. The electrons' responses are plain r²SCAN's. The spectrum is of independent electrons on a finer mesh, with the empty bands raised by HSE06's shift. Tauc's line is fitted where α is 100,000 to 400,000 per cm. The index is at 1550 nm, from that spectrum alone. The index leaves out the defects' absorption, below the Tauc gap or under 0.25 eV in r²SCAN. A nearly gapless cell's index can be a fifth from the others'.", "check_against_measurements": {"summary": "Against measurements on chalcogenide films and glasses, this method's mean error, and its root-mean-square error in a change, were: density 3% low and 4% (32 cases, and 1 with no value); Young's modulus 14% low and 20% (32 cases); index 7% high and 11% (18 cases); dielectric constant κ 4% high and 24% (8 cases, and 2 with no value); Tauc gap 22% low and 29% (27 cases). Over amorphous materials of all sorts, they were 1% high and 2% for 50 bond lengths, and 1% high and 13% for 53 coordination numbers. Between like materials the Tauc gap did no better than predicting no change. There were too few cases to judge dielectric constant κ. No formation energy or thermal conductivity was compared.", "properties": {"density": {"bar": "met", "least_change_taken_as_resolved": "10%"}, "Young's modulus": {"bar": "missed, with an error in a change of 20%, against a bar of 13% and 44% for predicting no change", "least_change_taken_as_resolved": "22%"}, "refractive index": {"bar": "missed, with an error in a change of 11%, against a bar of 3.5% and 22% for predicting no change", "least_change_taken_as_resolved": "13%"}, "mean bond length": {"bar": "missed, with an error in a change of 2.7% among films, against a bar of 2% and 22% for predicting no change", "least_change_taken_as_resolved": "4%"}, "mean coordination number": {"bar": "missed, with an error in a change of 13% (15% among films), against a bar of 10% and 69% for predicting no change", "least_change_taken_as_resolved": "17%"}}, "failed": {"Tauc gap, between like materials": "an error in a change of 29%, against a bar of 9% and 24% for predicting no change"}}, "atoms_in_the_cell": {"As": 30, "Ge": 26, "S": 26, "Se": 15}, "density_g_per_cm3": 4.098, "youngs_modulus_gpa": 30.598, "mean_coordination": 2.825, "mean_bond_length_angstrom": 2.378, "formation_energy_ev_per_atom": -0.107, "static_dielectric_constant": 14.544, "refractive_index": 3.063, "tauc_gap_ev": 1.133, "bulk_modulus_gpa": 20.92, "shear_modulus_gpa": 12.179, "electronic_dielectric_constant": 8.982, "hse06_gap_between_levels_at_gamma_ev": 0.863, "failures": [], "structure_from_the_learned_potential": {"cubic_cell_side_angstrom": 13.6, "positions_angstrom": {"As": [[11.484, 3.112, 11.705], [1.346, 3.645, 12.862], [13.489, 1.346, 1.894], [4.472, 4.209, 0.424], [1.227, 2.61, 5.957], [8.908, 1.21, 12.216], [8.328, 12.681, 8.883], [13.117, 3.714, 7.346], [13.466, 4.536, 11.128], [3.527, 5.284, 11.999], [6.889, 4.463, 0.286], [2.082, 6.656, 8.765], [3.856, 8.147, 7.721], [1.756, 10.594, 9.162], [6.161, 12.451, 10.071], [5.671, 0.882, 2.641], [3.492, 6.075, 1.819], [8.44, 3.003, 9.096], [2.583, 7.19, 13.382], [0.25, 12.718, 6.926], [0.852, 10.335, 6.9], [9.654, 4.493, 10.684], [7.669, 3.246, 11.54], [1.054, 3.398, 9.279], [9.585, 0.979, 9.841], [1.221, 8.395, 10.252], [6.371, 8.453, 0.796], [7.342, 6.65, 12.957], [13.31, 11.407, 10.469], [11.714, 10.43, 8.834]], "Ge": [[11.8, 6.33, 4.331], [10.003, 6.611, 0.938], [5.784, 6.532, 7.458], [13.349, 1.294, 4.387], [6.907, 12.46, 2.022], [6.897, 13.428, 12.188], [12.361, 8.342, 9.916], [4.316, 8.892, 13.067], [5.643, 6.655, 11.138], [5.895, 0.265, 5.096], [7.703, 7.78, 6.19], [11.789, 9.404, 1.98], [10.029, 0.549, 3.239], [3.018, 10.445, 5.45], [12.679, 3.675, 1.724], [7.912, 3.014, 4.734], [4.333, 2.086, 11.157], [10.197, 9.577, 12.538], [3.695, 11.426, 1.929], [0.211, 11.633, 2.373], [1.081, 0.962, 9.714], [8.156, 10.892, 6.01], [9.358, 6.27, 5.004], [0.051, 6.13, 7.349], [4.415, 3.484, 5.439], [9.709, 11.088, 10.15]], "S": [[0.586, 5.054, 0.866], [0.97, 13.021, 4.812], [6.965, 6.243, 9.38], [5.338, 1.122, 13.038], [11.23, 0.795, 5.111], [13.594, 7.17, 5.348], [13.268, 10.112, 0.578], [8.788, 12.257, 3.289], [5.621, 10.789, 2.8], [9.245, 4.249, 6.017], [4.065, 1.324, 5.825], [7.678, 1.265, 6.061], [3.497, 8.185, 5.526], [12.721, 13.535, 9.99], [12.131, 7.138, 2.23], [6.041, 4.074, 4.015], [7.551, 9.154, 4.49], [8.129, 9.236, 7.781], [10.679, 11.718, 12.134], [9.669, 9.334, 1.116], [2.087, 13.5, 8.022], [8.753, 2.324, 2.762], [11.652, 7.948, 12.044], [8.528, 9.396, 11.083], [12.087, 4.148, 3.833], [7.335, 11.73, 13.574]], "Se": [[2.319, 4.285, 4.593], [5.752, 11.834, 6.297], [8.505, 5.968, 2.8], [11.477, 0.218, 1.361], [3.419, 0.134, 2.37], [11.61, 6.559, 8.543], [5.046, 4.25, 7.569], [3.406, 11.083, 13.21], [5.404, 0.94, 9.25], [2.345, 0.617, 11.629], [4.926, 8.905, 10.785], [5.26, 7.42, 2.599], [10.74, 3.858, 0.321], [12.077, 10.625, 3.898], [2.165, 9.996, 3.074]]}}, "structure_relaxed_by_dft": {"cubic_cell_side_angstrom": 13.561, "positions_angstrom": {"As": [[11.48, 3.181, 11.643], [1.255, 3.664, 12.869], [13.462, 1.423, 1.916], [4.405, 4.092, 0.298], [1.169, 2.663, 5.983], [9.025, 1.111, 12.174], [8.353, 12.675, 8.836], [13.025, 3.752, 7.374], [13.39, 4.685, 11.117], [3.262, 5.18, 11.935], [6.85, 4.439, 0.244], [2.16, 6.68, 8.783], [3.95, 8.168, 7.753], [1.874, 10.681, 9.259], [6.183, 12.399, 9.985], [5.658, 0.86, 2.498], [3.507, 5.962, 1.752], [8.082, 3.071, 9.257], [2.512, 7.146, 13.366], [0.292, 12.711, 6.959], [1.018, 10.35, 6.968], [9.608, 4.576, 10.689], [7.813, 3.239, 11.729], [1.032, 3.462, 9.308], [9.523, 1.101, 9.754], [1.293, 8.425, 10.277], [6.398, 8.366, 0.713], [7.43, 6.605, 12.854], [13.311, 11.421, 10.479], [11.748, 10.429, 8.82]], "Ge": [[11.779, 6.351, 4.366], [9.949, 6.584, 0.845], [5.791, 6.47, 7.431], [13.296, 1.3, 4.412], [6.951, 12.399, 1.984], [6.95, 13.374, 12.096], [12.386, 8.356, 9.935], [4.34, 8.725, 12.939], [5.637, 6.445, 11.02], [5.661, 0.28, 4.947], [7.694, 7.647, 6.097], [11.761, 9.376, 2.04], [10.014, 0.534, 3.249], [3.061, 10.39, 5.45], [12.578, 3.713, 1.787], [7.813, 2.914, 4.751], [4.271, 2.075, 11.121], [10.217, 9.588, 12.533], [3.767, 11.355, 1.828], [0.198, 11.66, 2.435], [1.048, 1.033, 9.766], [7.812, 10.769, 5.973], [9.354, 6.118, 5.004], [0.1, 6.157, 7.376], [4.307, 3.515, 5.364], [9.74, 11.1, 10.113]], "S": [[0.55, 5.074, 0.943], [0.965, 12.978, 4.825], [7.093, 6.205, 9.253], [5.419, 1.145, 12.957], [11.186, 0.774, 5.138], [0.006, 7.213, 5.391], [13.262, 10.122, 0.657], [8.796, 12.193, 3.293], [5.681, 10.688, 2.706], [9.156, 4.101, 6.071], [3.875, 1.359, 5.707], [7.475, 1.131, 6.039], [3.685, 8.226, 5.509], [12.655, 13.53, 9.947], [12.08, 7.122, 2.259], [5.994, 4.042, 3.978], [7.646, 9.072, 4.394], [8.041, 9.184, 7.687], [10.699, 11.734, 12.099], [9.656, 9.363, 1.136], [2.094, 0.015, 8.028], [8.699, 2.285, 2.768], [11.706, 7.973, 12.086], [8.583, 9.373, 11.033], [11.972, 4.135, 3.902], [7.375, 11.673, 13.497]], "Se": [[2.205, 4.31, 4.502], [5.211, 11.68, 6.062], [8.512, 5.934, 2.805], [11.474, 0.216, 1.386], [3.4, 0.09, 2.237], [11.606, 6.594, 8.561], [4.898, 4.237, 7.531], [3.412, 10.944, 13.109], [5.436, 0.973, 9.203], [2.351, 0.548, 11.634], [4.997, 8.783, 10.666], [5.281, 7.317, 2.52], [10.67, 3.893, 0.32], [12.095, 10.589, 3.975], [2.247, 10.02, 3.133]]}}, "run_times": ["melt and quench on a learned NEP in LAMMPS, and an anneal on PET-MAD-S 1.6, 6 runs (97 to 103 atoms): 891 to 1,343 s each on 4 vCPUs (AMD EPYC, Intel Xeon).", "r²SCAN+rVV10 relaxation in VASP, 6 runs (97 to 103 atoms): 368 to 1,246 s each on 16 vCPUs (AMD EPYC).", "r²SCAN response to a field in VASP, 4 runs (97 to 103 atoms): 2,167 to 4,250 s each on 16 vCPUs (AMD EPYC).", "r²SCAN+rVV10 force constants in VASP, 4 runs (97 to 103 atoms): 461 to 992 s each on 16 vCPUs (AMD EPYC, Intel Xeon).", "r²SCAN+rVV10 elastic constants in VASP, 6 runs (97 to 103 atoms): 693 to 1,404 s each on 16 vCPUs (AMD EPYC, Intel Xeon).", "HSE06 levels in VASP, 4 runs (97 to 103 atoms): 177 to 228 s each on 16 vCPUs (AMD EPYC).", "r²SCAN optical spectrum in VASP, 4 runs (97 to 103 atoms): 449 to 962 s each on 16 vCPUs (AMD EPYC)."]}